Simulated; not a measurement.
{"formula": "La4Ru2In", "space_group": "P1", "property": "plasma frequency and Fermi velocity", "method": {"name": "r²SCAN", "program": "The DFT code and BoltzTraP2 26.3.1", "known_error": "In our tests on 28 metals, its plasma frequencies missed the measured ones by 13% in the median and were mostly too high, most of all in the magnets Fe and FeSn, at 1.7 and 2.6 times the measured."}, "notes": ["BoltzTraP2 interpolated the bands from 2272 irreducible k-points. The sums over the Fermi surface are at 300 K, without spin–orbit coupling. The plasma frequency is Drude's, unscreened. All electrons are taken to have one mean free path λ, which isn't calculated. Correlations that make electrons heavier are left out."], "caution": "The crystal's structure or ground state is in some doubt; see the notes after the results.", "values": {"plasma_frequency_eV": 1.22, "rms_fermi_velocity_1e5_m_per_s": 1.6, "resistivity_times_mean_free_path_1e-16_ohm_m2": 57.1, "lowest_plasma_frequency_eV": 1.15, "highest_plasma_frequency_eV": 1.28, "resistivity_times_mean_free_path_along_best_axis_1e-16_ohm_m2": 54.5, "resistivity_times_mean_free_path_along_worst_axis_1e-16_ohm_m2": 61.0}, "structure": {"cell": {"a": 7.146, "b": 7.348, "c": 8.761, "alpha": 107.25, "beta": 99.24, "gamma": 105.23}, "sites": [["La", "1a", 0, 0, 0], ["La", "1a", 0.0295, 0.8983, 0.4238], ["La", "1a", 0.2124, 0.6136, 0.7736], ["La", "1a", 0.3984, 0.543, 0.1901], ["La", "1a", 0.5752, 0.3897, 0.5607], ["La", "1a", 0.5499, 0.0412, 0.1235], ["La", "1a", 0.6251, 0.9274, 0.617], ["La", "1a", 0.8377, 0.4587, 0.0041], ["Ru", "1a", 0.22, 0.8471, 0.1502], ["Ru", "1a", 0.5688, 0.6181, 0.8518], ["Ru", "1a", 0.7068, 0.5329, 0.3346], ["Ru", "1a", 0.9241, 0.1845, 0.6525], ["In", "1a", 0.0018, 0.3523, 0.3772], ["In", "1a", 0.3255, 0.2017, 0.8127]], "relaxed_in": "r²SCAN", "starting_structure": "a calculated one from the Alexandria database"}, "ground_state": {"method": "r²SCAN", "program": "dft", "energy_above_hull_meV_per_atom": 69, "magnetic_order": "none"}, "notes_on_the_results": {"notes": ["The plasma frequency is 1.28 eV at 16° from [1−10], 1.23 at 6° from [111] and 1.15 at 10° from [10−1], with a root mean square of 1.22. On their own k-mesh, these sums have 0.66 states per eV and atom at the Fermi level.", "The resistivity times λ is 54.5 × 10⁻¹⁶ Ω m² at 7° from b, 56.0 at 15° from [111] and 61.0 at 6° from [10−1], with a harmonic mean of 57.1.", "The remaining notes are on the crystal's structure and ground state.", "The crystal's relaxation moved far from the starting structure."]}, "run_times": {"this_property": ["r²SCAN single point with band energies, 8 runs (14 atoms, 120 k-points): from 76 s (bands at 284 k-points) to 6.3 min (bands at 772 k-points) on 16 vCPUs, summing to 20 min.", "BoltzTraP2, band interpolation and Boltzmann transport, 4 runs (14 atoms, 7 bands): from 3 s (106 irreducible k-points) to 19 s (2,272 irreducible k-points) on 4 vCPUs (Intel Xeon), summing to 29 s.", "Together these used 5.5 vCPU-hours."]}}